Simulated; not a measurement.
{"property": "core-level binding energies and their shifts (XPS)", "surface": "bare Cu(111)", "species": "What this step leaves on the surface.", "step": "Further dissociation, on bare Cu(111): first MoO₂Cl₂ dissociates at its bond to Cl; and in this step the fragment gives Cl to the face", "equation": "MoO₂Cl* → MoO₂* + Cl*", "notation": "A star marks what is bound to the surface.", "molecules": ["MoO₂Cl₂, dichlorodioxomolybdenum"], "structure_from": "r²SCAN+rVV10 in our DFT code relaxed it, after a search with a learned potential. In that functional the step's energy is +0.78 eV, where a negative one is downhill. That doesn't show that the step occurs, and the product may have lower forms.", "series": ["Core levels after a step on several surfaces: first MoO₂Cl₂ dissociates at its bond to Cl; and in this step the fragment gives Cl to the face, changing the surface", "Core levels after a step on bare Cu(111): first a precursor of Mo dissociates at its bond to Cl; and in this step the fragment gives Cl to the face, changing the rest of the precursor", "Core levels after a step on bare Cu(111): MoO₂Cl₂ loses one Cl after another, the first as it arrives from the gas, changing the number of ligands already lost"], "slab": "The slab was cut from the bulk crystal, with 4 atomic layers. The lowest 2 are held at the bulk's places. Here its cell has 64 Cu, Mo, 2 O and 2 Cl in all, on 0.88 nm², which makes 1.14 of the added species per nm².", "definition": "A binding energy is the energy that takes one electron out of that atom's core shell, with the other electrons relaxed and the nuclei held, as in the main line of an X-ray photoelectron spectrum (XPS). It counts from the Fermi level. For a shift from a gas, the clean face's work function is added. A shift is this line less the other, so that a positive one is a higher binding energy. Its initial-state part is the change in the depth of the shell's Kohn–Sham level without a hole, and its final-state part is the rest, which is negative where the hole is better screened. Satellites, multiplets and vibrations are left out.", "method": "Plane-wave PAW DFT in VASP 6.6.1, in r²SCAN, RPBE and PBEsol, all on that one structure, with a cutoff of 450 eV, real-space projectors, Gaussian smearing of 0.15 eV, a shifted 4×4 mesh, and the Coulomb kernel cut off across the vacuum. The PAW files are Cu, Mo_sv, O and Cl_GW. Each energy is the difference of two self-consistent total energies, with and without the hole (ΔSCF). The hole is spherical and has no spin, and the rest of the core is frozen. The runs are spin-polarised, with a free moment. The electron goes to the Fermi level. Our own classical correction, for a charge and its mirror image with the calculated dipole, takes out the repulsion of the hole's periodic images. Where a run lost the species' moment, it was started again with a moment held at first and then freed, and the lower state is used, unless that start failed or strongly magnetised the slab. Charges are Bader's, from critic2, and count the hole's own. They're only a rough guide to a shift, since a hole makes its atom's basin swell, and the border between two atoms of one element moves easily. So a species' gain of Bader electrons overstates what the hole draws from the slab, most of all where its atom is bonded to the surface. A bond here is a distance within about 0.4 Å of the sum of two covalent radii.", "scale": "The calculation gives only differences, so each functional is made to match one measured line of each element, which no shift depends on: Mo 3d5/2 at 227.9 eV from the Fermi level in molybdenum (as given by the X-Ray Data Booklet); Cl 2p3/2 at 207.39 eV in HCl gas (as given by Beach, 1985); O 1s at 539.9 eV in H2O gas (as given by Ozaki et al., 2016); Cu 2p3/2 at 932.7 eV from the Fermi level in copper (as given by the X-Ray Data Booklet).", "known_errors": "Our lab check was on faces of metals, clean and with atoms or small molecules. r²SCAN missed 19 measured shifts of the substrate's own top atoms by 0.07 eV on average, or 20% of their mean size (RPBE by 0.06 eV and PBEsol by 0.06 eV), and by 0.1 at most, and had the right sign in 15 of the 15 of 0.2 eV or more. It missed 34 binding energies by 0.20 eV on average, or 0.05% (RPBE by 0.26 eV and PBEsol by 0.27 eV), and by 0.7 at most. In a change of those from one species or surface to another it missed by 0.29 eV, or 23% of the changes' mean size. That met our own marks. It had no case like this one, with such a species on this sort of substrate, so these values' errors may be larger. A transition metal's own line in a compound is less sure: r²SCAN missed 6 measured shifts of Ti, Cr, Fe and Co between gases by 0.45 eV on average, or 18% (HSE06 by 0.30 eV). The scale of Mo is set in a metallic crystal, and carries over to other materials less well. On such scales r²SCAN's binding energies of gases were off from measurements by -0.1 to +0.1 eV for Sn, -1.2 to -0.3 eV for Ti, -1.1 to -0.3 eV for Cr, +0.3 to +0.4 eV for Fe and +0.2 to +0.9 eV for Co (at most 0.3%), and no other element was tested. A distance between such a line and another element's has that error too, and shifts between like compounds should be surer. On the molecules by which we chose the PAW files, r²SCAN's shifts differed on average from those of all-electron PySCF, whose whole core relaxes, by 0.17 eV for Mo (3%; 4 molecules; 0.04 eV in the final-state part alone), 0.09 eV for Cl (3%; 7 molecules; 0.03 eV in the final-state part alone), 0.03 eV for O (2%; 8 molecules; 0.05 eV in the final-state part alone) and 0.09 eV for Cu (16%; 3 molecules; 0.10 eV in the final-state part alone). In tests on Al, Cu or Ru, a line moved by 0.02 eV on average and 0.07 at most with the holes twice as far apart, at the same coverage (6 holes, in PBEsol); by 0.01 eV on average and 0.02 at most with a finer k-mesh (6 holes, in PBEsol); by 0.04 eV on average and 0.14 at most with a cutoff of 600 eV and exact projectors (6 holes, in r²SCAN). At the top of a tall species the holes' distance moved one by 0.11 eV. No thicker slab of a metal was tested. No shift of a surface species from a free molecule was checked against measurements, and such a one also has the error of the face's vacuum level. The lines are for this coverage, and include the field of the species in the other cells. In three PBEsol tests outside metals, a quarter of the coverage moved a line by 0.14 to 0.37 eV, or 14 to 27% of the species' change to the vacuum level. A line also depends on its structure: bonds 0.02 Å shorter moved one molecule's Hf 4f by 0.22 eV.", "substrate": {"about": "Its own lines are of a hole in a supercell of 64 atoms of the bulk crystal, at the slab's calculated lattice. The scales' crystals have lattices of their own, so even a pure metal's line can differ a little from the one that sets its scale.", "binding_energy_eV": {"Cu 2p3/2": {"r²SCAN": 932.8, "RPBE": 932.81, "PBEsol": 932.81}}, "clean_face's_work_function_eV": {"r²SCAN": 4.85, "RPBE": 4.61, "PBEsol": 4.92}, "work_function_with_the_species_in_r²SCAN_eV": 5.79}, "lines": [{"line": "Mo 3d5/2", "atom": "Mo1", "which_is": "Mo in MoO2, bonded to 2 O, and to 3 Cu of the surface", "atoms_like_it_with_itself": 1, "bond_lengths_ang": {"O": [1.69, 1.77], "surface Cu": [2.49, 2.49, 3.02]}, "height_over_the_clean_face's_outermost_heavy_atom_ang": 2.0, "doubt": "The atom has a moment, so its measured line is split by the hole's spin, and this is only about the mean of those parts.", "binding_energy_eV": {"r²SCAN": 228.65, "RPBE": 228.51, "PBEsol": 228.49}, "shifts": [{"from": "free MoO2Cl2's Mo bonded to 2 O and 2 Cl", "eV": {"r²SCAN": -6.12, "RPBE": -6.03, "PBEsol": -5.73}, "initial-state_part_in_r²SCAN_eV": -2.34, "final-state_part_in_r²SCAN_eV": -3.78}], "in_r²SCAN": {"bader_charge_without_and_with_the_hole_e": [1.7, 1.28], "species'_gain_of_bader_electrons_with_the_hole": 1.19, "moment_without_and_with_the_hole_muB": [0.67, 0.58], "correction_for_the_hole's_images_already_included_eV": 0.0}}, {"line": "Cl 2p3/2", "atom": "Cl2", "which_is": "Cl, bonded to 3 Cu of the surface", "atoms_like_it_with_itself": 2, "bond_lengths_ang": {"surface Cu": [2.31, 2.35, 2.37]}, "height_over_the_clean_face's_outermost_heavy_atom_ang": 1.8, "binding_energy_eV": {"r²SCAN": 198.21, "RPBE": 198.29, "PBEsol": 198.3}, "shifts": [{"from": "free MoO2Cl2's Cl bonded to Mo", "eV": {"r²SCAN": -3.48, "RPBE": -3.52, "PBEsol": -3.34}, "initial-state_part_in_r²SCAN_eV": -0.62, "final-state_part_in_r²SCAN_eV": -2.86}], "in_r²SCAN": {"bader_charge_without_and_with_the_hole_e": [-0.5, -0.01], "species'_gain_of_bader_electrons_with_the_hole": 0.6, "range_of_the_like_atoms'_initial-state_shifts_from_this_one_eV": [0.0, 0.07], "correction_for_the_hole's_images_already_included_eV": -0.01}}, {"line": "O 1s", "atom": "O3", "which_is": "O in MoO2, bonded to Mo, and to Cu of the surface", "atoms_like_it_with_itself": 1, "bond_lengths_ang": {"Mo": [1.77], "surface Cu": [2.03]}, "height_over_the_clean_face's_outermost_heavy_atom_ang": 2.1, "binding_energy_eV": {"r²SCAN": 529.4, "RPBE": 529.52, "PBEsol": 529.71}, "shifts": [{"from": "free MoO2Cl2's O bonded to Mo", "eV": {"r²SCAN": -4.14, "RPBE": -4.12, "PBEsol": -3.83}, "initial-state_part_in_r²SCAN_eV": -1.12, "final-state_part_in_r²SCAN_eV": -3.02}], "in_r²SCAN": {"bader_charge_without_and_with_the_hole_e": [-0.93, -0.67], "species'_gain_of_bader_electrons_with_the_hole": 0.86, "correction_for_the_hole's_images_already_included_eV": -0.01}}, {"line": "O 1s", "atom": "O4", "which_is": "O in MoO2, bonded to Mo", "atoms_like_it_with_itself": 1, "bond_lengths_ang": {"Mo": [1.69]}, "height_over_the_clean_face's_outermost_heavy_atom_ang": 3.4, "binding_energy_eV": {"r²SCAN": 529.12, "RPBE": 529.25, "PBEsol": 529.39}, "shifts": [{"from": "free MoO2Cl2's O bonded to Mo", "eV": {"r²SCAN": -4.43, "RPBE": -4.39, "PBEsol": -4.16}, "initial-state_part_in_r²SCAN_eV": -1.51, "final-state_part_in_r²SCAN_eV": -2.92}], "in_r²SCAN": {"bader_charge_without_and_with_the_hole_e": [-0.83, -0.6], "species'_gain_of_bader_electrons_with_the_hole": 0.93, "correction_for_the_hole's_images_already_included_eV": -0.02}}, {"line": "Cu 2p3/2", "atom": "Cu5", "which_is": "surface Cu bonded to 9 Cu, and to Mo of the species", "atoms_like_it_with_itself": 1, "bond_lengths_ang": {"Cu": "2.45 to 2.55", "species Mo": [3.02]}, "height_over_the_clean_face's_outermost_heavy_atom_ang": 0.1, "binding_energy_eV": {"r²SCAN": 932.51, "RPBE": 932.52, "PBEsol": 932.5}, "shifts": [{"from": "the substrate's own line", "eV": {"r²SCAN": -0.29, "RPBE": -0.29, "PBEsol": -0.31}, "initial-state_part_in_r²SCAN_eV": -0.39, "final-state_part_in_r²SCAN_eV": 0.1}], "in_r²SCAN": {"bader_charge_without_and_with_the_hole_e": [-0.01, 0.48], "correction_for_the_hole's_images_already_included_eV": 0.0}}, {"line": "Cu 2p3/2", "atom": "Cu6", "which_is": "surface Cu bonded to 9 Cu, and to Mo of the species", "atoms_like_it_with_itself": 2, "bond_lengths_ang": {"Cu": "2.41 to 2.66", "species Mo": [2.49]}, "height_over_the_clean_face's_outermost_heavy_atom_ang": -0.1, "binding_energy_eV": {"r²SCAN": 932.96, "RPBE": 932.96, "PBEsol": 932.95}, "shifts": [{"from": "the substrate's own line", "eV": {"r²SCAN": 0.15, "RPBE": 0.15, "PBEsol": 0.14}, "initial-state_part_in_r²SCAN_eV": 0.3, "final-state_part_in_r²SCAN_eV": -0.15}], "in_r²SCAN": {"bader_charge_without_and_with_the_hole_e": [-0.19, 0.29], "correction_for_the_hole's_images_already_included_eV": 0.0}}, {"line": "Cu 2p3/2", "atom": "Cu7", "which_is": "surface Cu bonded to 9 Cu, and to Cl of the species", "atoms_like_it_with_itself": 6, "bond_lengths_ang": {"Cu": "2.47 to 2.63", "species Cl": [2.34]}, "height_over_the_clean_face's_outermost_heavy_atom_ang": 0.0, "binding_energy_eV": {"r²SCAN": 932.57, "RPBE": 932.57, "PBEsol": 932.57}, "shifts": [{"from": "the substrate's own line", "eV": {"r²SCAN": -0.24, "RPBE": -0.25, "PBEsol": -0.24}, "initial-state_part_in_r²SCAN_eV": -0.43, "final-state_part_in_r²SCAN_eV": 0.19}], "in_r²SCAN": {"bader_charge_without_and_with_the_hole_e": [0.16, 0.66], "range_of_the_like_atoms'_initial-state_shifts_from_this_one_eV": [-0.04, 0.11], "correction_for_the_hole's_images_already_included_eV": 0.0}}, {"line": "Cu 2p3/2", "atom": "Cu8", "which_is": "surface Cu bonded to 9 Cu, and to O of the species", "atoms_like_it_with_itself": 1, "bond_lengths_ang": {"Cu": "2.47 to 2.64", "species O": [2.03]}, "height_over_the_clean_face's_outermost_heavy_atom_ang": 0.1, "binding_energy_eV": {"r²SCAN": 932.48, "RPBE": 932.48, "PBEsol": 932.49}, "shifts": [{"from": "the substrate's own line", "eV": {"r²SCAN": -0.33, "RPBE": -0.33, "PBEsol": -0.32}, "initial-state_part_in_r²SCAN_eV": -0.29, "final-state_part_in_r²SCAN_eV": -0.04}], "in_r²SCAN": {"bader_charge_without_and_with_the_hole_e": [0.19, 0.69], "correction_for_the_hole's_images_already_included_eV": 0.0}}], "agreement_of_the_functionals": {"shifts_whose_sign_they_agree_on": 8, "shifts_whose_sign_they_disagree_on": 0, "their_mean_span": "0.15 eV, or 6% of the shifts' mean size"}, "clean_face's_top_atoms'_binding_energies_in_r²SCAN_eV": ["Cu bonded to 9 Cu, 0.0 Å deep: 932.48", "Cu bonded to 12 Cu, 2.0 Å deep: 932.77"], "structure": {"about": "In Å, with z along the outward normal. The atoms with lines are numbered, and the rest of the species and the slab's nearest atoms follow.", "cell_ang": [[10.07, 0.0, 0.0], [-5.035, 8.721, 0.0], [0.0, 0.0, 20.0]], "atoms": ["Mo1 0.00 0.00 0.00", "Cl2 4.37 -0.51 -0.16", "O3 1.46 0.99 0.10", "O4 -0.85 -0.54 1.36", "Cu5 -1.97 -1.18 -1.95", "Cu6 -0.87 1.00 -2.10", "Cu7 4.22 -3.40 -1.98", "Cu8 1.76 1.00 -1.91", "Cl 5.54 -4.10 -0.17", "Cu 5.59 -1.20 -1.99", "Cu 6.85 -3.37 -1.96", "Cu 5.50 -5.61 -1.96", "Cu 4.29 1.01 -1.95", "Cu 2.96 -1.23 -1.92", "Cu -3.28 1.00 -2.01", "Cu -2.05 1.71 -4.10", "Cu 0.50 1.71 -4.02", "Cu 0.48 -1.29 -2.08", "Cu -2.08 3.15 -2.04", "Cu 3.02 -2.65 -4.00", "Cu -0.76 -0.49 -4.09", "Cu 1.72 -3.41 -2.02", "Cu 4.27 -4.84 -4.04", "Cu 3.04 3.17 -2.04", "Cu -2.04 -2.66 -4.00", "Cu 3.00 1.68 -4.00", "Cu 5.53 -2.66 -4.02", "Cu -0.75 -3.40 -1.99", "Cu -3.28 -0.49 -4.02", "Cu 1.76 -0.48 -4.02", "Cu -3.29 3.88 -4.06", "Cu 4.26 -0.49 -4.02", "Cu 1.74 3.88 -4.03"]}, "run_times": ["the ground state of a slab in VASP, in PBEsol and then RPBE and then r²SCAN (69 atoms): 4,139 s on 16 vCPUs (AMD EPYC).", "the ground state of a slab in VASP, in r²SCAN and then RPBE and then PBEsol (69 atoms): 2,794 s on 16 vCPUs (AMD EPYC).", "a core hole of a slab in VASP, in PBEsol and then RPBE and then r²SCAN, 8 runs (69 atoms): 4,203 to 9,574 s each on 16 vCPUs (AMD EPYC).", "a core hole of a slab in VASP, in r²SCAN and then RPBE and then PBEsol, 8 runs (69 atoms): 5,172 to 10,830 s each on 16 vCPUs (AMD EPYC, Intel Xeon)."]}